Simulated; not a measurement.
{"formula": "MgZnO2", "space_group": "Pmc2_1", "property": "a dopant's or impurity's charge states, levels and formation energy", "of": {"defect": "Ga on Mg's site"}, "series": ["Guests on Mg's site in MgZnO2 (Pmc2_1)", "Ga on Mg's site in different crystals"], "results": {"r²SCAN": {"method": {"name": "r²SCAN supercell at one k-point, searched from several starting structures in PBEsol, corrected for its size, and set against HSE06's band edges, with the energies of the states that are stable or nearly so from a larger supercell of 160 atoms", "program": "VASP 6.6.1 for the supercells and the alignment of the band edges, and our DFT code for the host's permittivities, gap in HSE06 and competing phases, with our own scripts for the search, the relaxations and the size correction", "known_error": "As it's run here, 16 levels of single donors were 0.12 eV from measured ones on average, or 39% of their mean depth. It gave no value for 4 more, which may be the harder ones. The tests of the method as it's run here weren't blind: the calculation, and our rules for which values count, were refined after results on those cases had been seen, though nothing was fitted to them. With earlier builds and no larger supercell, a blind test missed our pass mark on 20 donors, whose depths were 0.15 eV from measured ones on average (75% of the mean depth). Formation energies were checked only for 8 interstitial 3d metals in Si, and were 0.43 eV (16%) from measured ones on average, and mostly too low.", "formation_energies": "They are VASP's, all lowered by 0.18 eV, which is our DFT code's difference from it on single points at a charge of +1, each with its own elements. That is because VASP's PAW files here are lighter."}, "values": {"host_band_gap_in_HSE06_eV": 3.87, "stable_charges": [1, 0], "transition_levels": [{"charges": "+1/0", "rests_on": "a hydrogen-like model with r²SCAN's band mass", "above_valence_band_eV": 3.78, "below_conduction_band_eV": 0.08, "kind": "shallow donor"}], "formation_energy_with_fermi_level_at_valence_band_top_eV": {"+1": -3.37, "0": 0.41}, "formation_energy_with_fermi_level_in_mid_gap_eV": -1.43, "growth_for_these_energies": {"favours_the_defect": "most", "chemical_potentials_from_elements_at_0_K_eV": {"Ga": -0.48, "Mg": -2.66}, "in_equilibrium_with": ["the phases into which the crystal would decompose, in its place", "elemental Zn", "solid ZnO from the Materials Project", "solid ZnGa₂O₄ from the Materials Project", "solid MgO from the Materials Project"]}}, "bader_charges": {"method": "Bader's partition of r²SCAN's density in our DFT code, on VASP's structures and spins, in units of e. They are usually much smaller than formal charges.", "by_the_cell's_charge": {"+1": {"guest": 1.91, "atom_that_it_replaces": 1.74, "nearest_neighbours": [{"element": "O", "count": 4, "mean_charge": -1.4, "in_the_perfect_crystal": -1.5}]}}}, "second_code": {"method": "Our DFT code repeated the stable states in r²SCAN as single points on VASP's structures and spins, with its own PAW files and its own energies of the elements. It then searched each for a lower electronic state, with the spin free and the atoms held. The structures, the band edges, any change in a larger supercell and any hydrogen-like estimate are taken from the first calculation, so those aren't checked.", "formation_energy_from_the_elements_in_mid_gap": {"dft_eV": 0.74, "difference_as_percent": -19.6}, "search_by_charge": {"+1": "It found no state more than 0.05 eV lower."}}}, "HSE06": {"method": {"name": "HSE06 supercell at one k-point, with the atoms relaxed from where r²SCAN left them after a search in PBEsol, and corrected for its size, with r²SCAN's changes of energy in a larger supercell of 160 atoms", "program": "Our DFT code, after the semilocal runs in VASP 6.6.1, with our own scripts for the search, the relaxations and the size correction", "known_error": "As it's run here, 19 levels of single donors were 0.10 eV from measured ones on average, or 32% of their mean depth. It gave no value for 1 more, which may be the harder ones. The tests of the method as it's run here weren't blind: the calculation, and our rules for which values count, were refined after results on those cases had been seen, though nothing was fitted to them. With an earlier build of VASP, no larger supercell and the atoms held, a blind test missed our pass mark on 20 donors, whose depths were 0.13 eV from measured ones on average (59% of the mean depth)."}, "values": {"host_band_gap_eV": 3.87, "stable_charges": [1, 0], "transition_levels": [{"charges": "+1/0", "rests_on": "a hydrogen-like model with r²SCAN's band mass", "above_valence_band_eV": 3.78, "below_conduction_band_eV": 0.08, "kind": "shallow donor"}]}}, "DD-RSH-CAM": {"method": {"name": "DD-RSH-CAM supercell at one k-point, with the atoms relaxed from where r²SCAN left them after a search in PBEsol, and corrected for its size, with r²SCAN's changes of energy in a larger supercell of 160 atoms", "program": "Our DFT code, after the semilocal runs in VASP 6.6.1, with our own scripts for the search, the relaxations and the size correction", "known_error": "As it's run here, 20 levels of single donors were 0.15 eV from measured ones on average, or 50% of their mean depth, and mostly too deep. The tests of the method as it's run here weren't blind: the calculation, and our rules for which values count, were refined after results on those cases had been seen, though nothing was fitted to them. With an earlier build of VASP, no larger supercell and the atoms held, a blind test missed our pass mark on 17 donors, whose depths were 0.19 eV from measured ones on average (79% of the mean depth)."}, "values": {"host_band_gap_eV": 5.73, "stable_charges": [1, 0], "transition_levels": [{"charges": "+1/0", "rests_on": "a hydrogen-like model with r²SCAN's band mass", "above_valence_band_eV": 5.65, "below_conduction_band_eV": 0.08, "kind": "shallow donor"}]}}}, "formation_energy_from_the_elements_in_mid_gap": {"about": "The guest comes from its element at 0 K, and any atom that it replaces returns to its own, so no compound limits their chemical potentials. The Fermi level is in the middle of HSE06's gap, and each method has its own lowest charge there. The elements have r²SCAN's structures and magnetic orders in each method, but for weak moments and moves worth under 0.05 eV, and any change that r²SCAN found in a larger supercell is added in each. Unless it's noted otherwise, the r²SCAN and rev-vdW-DF2 values are VASP's, shifted by our DFT code's difference from it on single points in r²SCAN. The HSE06 value comes from the same code and supercells as its levels, with no dispersion forces. The rev-vdW-DF2 value comes from single points in VASP on r²SCAN's structures and spins, at each charge within 0.5 eV of the lowest in r²SCAN. HSE06's and rev-vdW-DF2's formation energies haven't been checked against measurements.", "r²SCAN": {"program": "VASP, shifted towards our DFT code", "charge": 1, "energy_eV": 0.74}, "HSE06": {"program": "our DFT code", "charge": 1, "energy_eV": 0.6, "by_charge_with_fermi_level_at_valence_band_top_eV": {"+1": -1.33}}, "rev-vdW-DF2": {"program": "VASP, shifted towards our DFT code", "charge": 1, "energy_eV": 0.8}, "agreement": {"on_the_sign": "they agree", "spread_eV": 0.2, "spread_as_percent_of_the_mean_size": 28}}, "explaining_quantities": {"about": "These are for the first supercell, and the charges that came out stable, except those whose energy is only an estimate. Each functional relaxes from the last one's structure, and stops once it's predicted to gain under 8 meV more (16 in r²SCAN, after its first step), so distances may be a few hundredths of an Å off its own minimum, or still the last one's. One k-point can split bonds that should be equal, by as much as 6% for a soft centre in a narrow gap, and so a splitting of that size doesn't show a real distortion. A guest's move off its site may be false too. Orbitals are Kohn–Sham ones at the supercell's one k-point, which misses the band edges, and count from that functional's own valence-band top with no correction for the cell's charge, so they aren't transition levels. The nearest atoms needn't all be bonded.", "host_band_edges_on_r²SCAN's_structure_with_the_mean_potentials_aligned": {"r²SCAN": {"valence_band_top_eV": 0.0, "conduction_band_bottom_eV": 2.66}, "HSE06": {"valence_band_top_eV": -0.92, "conduction_band_bottom_eV": 2.95}}, "host_static_permittivity_in_r²SCAN_principal_values": [6.5, 6.9, 7.7], "r²SCAN": {"moments_and_shares": "within VASP's atomic spheres", "nearest_atoms_of_the_replaced_atom_Å": {"O": [1.96, 1.96, 1.97, 1.97]}, "by_charge": {"+1": {"nearest_atoms_Å": {"O": [1.86, 1.86, 1.87, 1.87]}, "guest_off_its_site_Å": 0.02, "largest_move_of_a_host_atom_Å": 0.1, "the_cell's_moment_μB": 0, "highest_filled_orbital": {"eV": -0.12, "percent_on_the_guest": 0}, "lowest_empty_orbital": {"eV": 3.31, "percent_on_the_guest": 4}}}}, "HSE06": {"moments_and_shares": "Hirshfeld's and Voronoi's, in our DFT code", "nearest_atoms_of_the_replaced_atom_Å": {"O": [1.96, 1.96, 1.97, 1.98]}, "by_charge": {"+1": {"nearest_atoms_Å": {"O": [1.86, 1.86, 1.87, 1.87]}, "guest_off_its_site_Å": 0.01, "largest_move_of_a_host_atom_Å": 0.1, "the_cell's_moment_μB": 0, "highest_filled_orbital": {"eV": -0.12, "percent_on_the_guest": 0}, "lowest_empty_orbital": {"eV": 4.55, "percent_on_the_guest": 3}}}}, "DD-RSH-CAM": {"moments_and_shares": "Hirshfeld's and Voronoi's, in our DFT code", "nearest_atoms_of_the_replaced_atom_Å": {"O": [1.96, 1.96, 1.96, 1.97]}, "by_charge": {"+1": {"nearest_atoms_Å": {"O": [1.85, 1.85, 1.86, 1.86]}, "guest_off_its_site_Å": 0.0, "largest_move_of_a_host_atom_Å": 0.11, "the_cell's_moment_μB": 0, "highest_filled_orbital": {"eV": -0.16, "percent_on_the_guest": 0}, "lowest_empty_orbital": {"eV": 6.44, "percent_on_the_guest": 2}}}}}, "structure": {"host": {"relaxed_in": "r²SCAN", "relaxed_by": "our DFT code", "cell": {"a": 3.265, "b": 5.614, "c": 5.153}, "sites": [["Mg", "2a", 0, 0.1706, 0], ["Zn", "2b", 0.5, 0.333, 0.5002], ["O", "2a", 0, 0.1638, 0.6163], ["O", "2b", 0.5, 0.3324, 0.1146]], "starting_structure": "an ordered model of a disordered alloy, made by putting other elements into a structure from the Materials Project or the Crystallography Open Database and relaxing it with the learned potential PET-OMat"}, "defect_in_r²SCAN": {"supercell_vectors_Å": [[-6.529, 5.614, 5.153], [-6.529, 5.614, -5.153], [-6.529, -5.614, 5.153]], "the_16_nearest_atoms_from_the_guest_by_charge_Å": {"+1": [["O", 1.55, 0.87, 0.57], ["O", -1.55, 0.87, 0.57], ["O", 0.0, -1.78, 0.59], ["O", 0.0, -0.02, -1.87], ["O", 0.0, -0.03, 3.18], ["Mg", 0.0, -1.91, -2.57], ["Zn", 1.66, 0.94, -2.58], ["Zn", -1.66, 0.94, -2.58], ["Mg", 0.0, -1.9, 2.6], ["Zn", 1.63, 0.92, 2.63], ["Zn", -1.63, 0.92, 2.63], ["Zn", 1.62, 2.82, 0.0], ["Zn", -1.62, 2.82, 0.0], ["Mg", -3.26, 0.0, 0.01], ["Mg", 3.27, 0.0, 0.01], ["Zn", -1.66, -2.82, 0.0]]}}}, "notes": {"on all the methods": ["Charges from +1 to −1 were calculated, in a supercell of 64 atoms whose images lie 10.0 Å apart. There, at one mean-value k-point, away from Γ, VASP relaxed 18 defect structures with PBEsol, and then, with r²SCAN, the best at each charge that the defect held. A relaxation stops, often at its first step in the second functional, once it is predicted to gain under 4 meV more in the first or 8 meV in the second (16 after its first step), and that gain is counted. One that runs out of steps may have up to 50 meV left. The size correction (after Kumagai and Oba) uses a static permittivity of 6.5 to 7.7 by axis. Of the structures in PBEsol, 4 began from random distortions, at a charge of +1. Where PBEsol left other forms near the best there, the lowest few were relaxed in r²SCAN too. Last, one in PBEsol began from the best structure of a nearby charge. That stage found no clearly lower state that is counted.", "At a charge of −1 the extra electrons spread widely from each of the search's usual starting structures that settled in PBEsol, whose conduction band lies too low. So four distorted starting structures were relaxed again at a k-point where that band lies 1.02 eV higher. The lowest structure that kept those electrons localised was relaxed in r²SCAN at the usual k-point, and kept them there too.", "Only the nearest neighbours are listed, so longer bonds may be left out.", "Every value leaves out spin–orbit coupling, which in r²SCAN hardly changes the host's gap.", "The host was relaxed with its symmetry kept. On a coarser k-mesh that both codes took, VASP's gap with the supercell's PAW files differs from our DFT code's in HSE06 by −0.040 eV (−1.0%), and in DD-RSH-CAM by −0.059 eV (−1.0%). The conduction-band bottom is set by our DFT code's gap, so depths below it from VASP's cells would change by as much against VASP's own.", "DD-RSH-CAM's share of exact exchange comes from the electronic permittivity in r²SCAN, and wasn't made self-consistent. Fitted to the screening in the random-phase approximation on r²SCAN's bands, its inverse range is 1.39 Å⁻¹.", "The search can still miss a lower structure. In 91 settled defects of a random sample, twelve further random starting structures at each charge that they held lowered the least energy at some Fermi level by over 0.1 eV in 11, in r²SCAN's first supercell. The median of those falls was 0.4 eV (17% of the gap), and the largest 1.9 eV. Counting unstable charges too, 27 of 424 states fell by over 0.1 eV. This record's values include no such further random structures.", "To scale any error here, 0.1 eV is 2.6% of this crystal's gap in HSE06. The tests and other runs of ours that the methods' notes cite mostly used earlier builds of the programs."], "on r²SCAN": ["Aligned by the mean electrostatic potential, HSE06's valence-band top lies 0.92 eV below r²SCAN's, and its conduction-band bottom 0.29 eV above r²SCAN's, whose gap is 2.66 eV with the supercell's settings. Unless it is said below, a deep level stays put while those edges move, so its depth changes by that edge's shift.", "With r²SCAN, VASP also relaxed the states that are stable or nearly so in a larger supercell, of 160 atoms whose images lie 13.1 Å apart, and corrected them likewise. That changed their energies by −0.01 eV at +1. The results include those changes, while the structures are the first cell's. Any other charge takes the change of the nearest one that was repeated. Counting from the valence-band top, the first cell alone gave (+1/0) shallow, about 0.084 eV from the conduction-band bottom by a hydrogen-like model.", "The level (+1/0) is shallow: no deeper state of its electron was found by a search that began in PBEsol, and a hydrogen-like model with a calculated band mass of 0.3 free-electron masses binds it by roughly 0.084 eV.", "At a charge of +1, it has 4 O at 1.87 Å, where Mg had 4 O at 1.97 Å.", "These energies put the crystal 51 meV per atom above its competing phases of other formulas, so it is taken as level with them, which narrows the chemical potentials' range or fixes them.", "With the Fermi level at the valence-band top, the formation energy is 5.58 eV at a charge of −1. By these runs that charge is never stable, and in a larger cell the defect may not keep it.", "O₂ is taken as no richer than at 1000 K and 1 bar, and all else is at 0 K. With the Fermi level less than 3.37 eV above the valence-band top its energy is below zero, so it would form until it had pushed the Fermi level back. No growth is in equilibrium with so unstable a crystal. ", "HSE06 often makes so wide a gap too narrow, by a few tenths of an eV or, in the widest, by over 2 eV, so levels may lie further from one edge or both than is given, and one just inside the true gap may be missed. The edges' error also passes into the formation energies of charged states, and of those with a shallow or localised carrier.", "The chemical potentials rest on energies at 0 K in r²SCAN, by our DFT code, of the elements, the host and any competing phases, each relaxed within its symmetry and searched for lower magnetic states in small cells. Those phases were picked from lists of known and predicted crystals by earlier calculations and learned potentials' estimates, so one may have been missed. Unmeasured cells that seem to be only the host with a little of the guest weren't counted."], "on HSE06": ["Our DFT code then relaxed the perfect cell and three of the defect's structures in HSE06, on the same lattice. The perfect cell's atoms moved by up to 0.01 Å, which gained 0.01 eV, and the defect's structures were given the same moves beforehand. The valence-band top and the gap of 3.87 eV are HSE06's by our DFT code for the crystal's own cell, whose atoms were relaxed likewise, but on a k-mesh and with its symmetry kept. That hardly changed the gap.", "At each structure's end our DFT code searched for a lower electronic state, with the net spin free. The atoms were held in that search, so it can miss a state that is lower only once they have moved. For the states that count it found none more than 0.03 eV lower.", "With r²SCAN, VASP also relaxed the states that are stable or nearly so in a larger supercell, of 160 atoms whose images lie 13.1 Å apart, and corrected them likewise. That changed their energies by −0.01 eV at +1. HSE06 wasn't run in that cell, and its energies at those charges are given the same changes. Any other charge takes the change of the nearest one that was repeated.", "As the Fermi level rises through the gap, the defect's charge goes from +1 to 0. (+1/0) is shallow: no deeper state of its electron was found, and a hydrogen-like model with a calculated band mass of 0.3 free-electron masses binds it by roughly 0.084 eV. No negative state was found to be stable in the gap.", "Counting from the valence-band top, the study from r²SCAN's energies, in the same gap, has (+1/0) shallow, about 0.084 eV from the conduction-band bottom by a hydrogen-like model.", "At a charge of +1, it has 4 O at 1.86 Å, where Mg had 4 O at 1.97 Å.", "In HSE06 some of the charge is in a band at a charge of 0, so that state is left out.", "The defect's own relaxation in HSE06 gained 0.01 eV at +1 and 0.02 eV at −1.", "These further numbers aren't settled. A state at a charge of 0 isn't counted, since some of the charge is in a band. If it is counted, then by HSE06's own states, at +1, 0 and −1, (+1/0) lies 0.29 eV inside the conduction band. The energy of so spread an electron depends on the cell. At its one k-point, the perfect crystal's lowest empty level lies 0.88 eV above the conduction-band bottom, and the electron gains up to 0.17 eV by exchange with itself.", "A shallow level's depth isn't the hybrid's own, since the model takes the mass and permittivity that the study in r²SCAN used. HSE06 often makes so wide a gap too narrow, by a few tenths of an eV or, in the widest, by over 2 eV, so levels may lie further from one edge or both than is given, and one just inside the true gap may be missed."], "on DD-RSH-CAM": ["Our DFT code then relaxed the perfect cell and three of the defect's structures in DD-RSH-CAM, on the same lattice. The perfect cell's atoms moved by up to 0.01 Å, which gained 0.01 eV, and the defect's structures were given the same moves beforehand. The valence-band top and the gap of 5.73 eV are DD-RSH-CAM's by our DFT code for the crystal's own cell, whose atoms were relaxed likewise, but on a k-mesh and with its symmetry kept. That widened the gap by 0.01 eV. DD-RSH-CAM's share of exact exchange falls from 100% at short range to 30% at long range, which is the inverse of the crystal's electronic permittivity, and is half way between at 0.3 Å.", "At each structure's end our DFT code searched for a lower electronic state, with the net spin free. The atoms were held in that search, so it can miss a state that is lower only once they have moved. For the states that count it found none more than 0.03 eV lower.", "With r²SCAN, VASP also relaxed the states that are stable or nearly so in a larger supercell, of 160 atoms whose images lie 13.1 Å apart, and corrected them likewise. That changed their energies by −0.01 eV at +1. DD-RSH-CAM wasn't run in that cell, and its energies at those charges are given the same changes. Any other charge takes the change of the nearest one that was repeated.", "As the Fermi level rises through the gap, the defect's charge goes from +1 to 0. (+1/0) is shallow: no deeper state of its electron was found, and a hydrogen-like model with a calculated band mass of 0.3 free-electron masses binds it by roughly 0.084 eV. No negative state was found to be stable in the gap (though the crossing (+1/−1) lies only 0.35 eV inside the conduction band).", "Counting from the valence-band top, the study from r²SCAN's energies, in HSE06's gap of 3.9 eV, has (+1/0) shallow, about 0.084 eV from the conduction-band bottom by a hydrogen-like model.", "At a charge of +1, it has 4 O at 1.85 Å, where Mg had 4 O at 1.97 Å.", "At a charge of −1 it can rearrange, but the best such structure that was found misses being stable by 0.78 eV where it comes nearest: it has 3 O at 2.01 Å, where Mg had 4 O at 1.97 Å (of which 1 O is now 2.89 Å away), and one O atom has moved 0.9 Å away from the defect's site.", "In DD-RSH-CAM some of the charge is in a band at a charge of 0, so that state is left out.", "The defect's own relaxation in DD-RSH-CAM gained 0.01 eV at +1 and 0.04 eV at −1.", "These further numbers aren't settled. A state at a charge of 0 isn't counted, since some of the charge is in a band. If it is counted, then by DD-RSH-CAM's own states, at +1, 0 and −1, (+1/0) lies 0.11 eV below the conduction-band bottom. The energy of so spread an electron depends on the cell. At its one k-point, the perfect crystal's lowest empty level lies 0.90 eV above the conduction-band bottom, and the electron gains up to 0.57 eV by exchange with itself.", "A shallow level's depth isn't the hybrid's own, since the model takes the mass and permittivity that the study in r²SCAN used. In our tests on oxides of Zn, Cd or main-group metals, DD-RSH-CAM's gap was usually wider than the measured one, in nine of them by 0.7 eV on average. So this gap may be too wide, and levels may lie nearer one edge or both than is given."]}, "run_times": ["HSE06 single point, with a search for lower states, in our DFT code (64 atoms): 159 s on 8 vCPUs (AMD EPYC).", "HSE06 relaxation, with a search for lower states, in our DFT code, 4 runs (64 atoms): 133 to 496 s each on 8 vCPUs (AMD EPYC, Intel Xeon).", "HSE06 band edges of the host in our DFT code (8 atoms): 12 s on 16 vCPUs (AMD EPYC).", "HSE06 relaxation of the host's own cell in our DFT code (8 atoms): 16 s on 8 vCPUs (AMD EPYC).", "HSE06 band edges of the host in our DFT code (8 atoms): 24 s on 8 vCPUs (AMD EPYC).", "DD-RSH-CAM single point, with a search for lower states, in our DFT code (64 atoms): 240 s on 8 vCPUs (AMD EPYC).", "DD-RSH-CAM relaxation, with a search for lower states, in our DFT code, 4 runs (64 atoms): 191 to 778 s each on 8 vCPUs (AMD EPYC, Intel Xeon).", "DD-RSH-CAM band edges of the host in our DFT code (8 atoms): 14 s on 16 vCPUs (AMD EPYC).", "DD-RSH-CAM relaxation of the host's own cell in our DFT code (8 atoms): 81 s on 8 vCPUs (Intel Xeon).", "DD-RSH-CAM band edges of the host in our DFT code (8 atoms): 54 s on 8 vCPUs (Intel Xeon).", "HSE06 single point of a reference in our DFT code, 2 runs (2 to 4 atoms): 24 to 37 s each on 8 vCPUs (AMD EPYC).", "r²SCAN single point, with a search for lower states, in our DFT code, 2 runs (64 atoms): 28 to 29 s each on 8 vCPUs (AMD EPYC).", "r²SCAN single point of a reference in our DFT code, 2 runs (2 to 4 atoms): 4 s each on 8 vCPUs (AMD EPYC)."]}